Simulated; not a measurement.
{"formula": "BiGa2IrO8", "space_group": "Cmmm", "property": "a calculation that gave no result", "of": {"calculation": "magnetocrystalline anisotropy", "settings": {"functional": "r2SCAN", "self-consistent": false}}, "method": {"name": "magnetocrystalline anisotropy, for the crystal as relaxed in r²SCAN", "program": "dft"}, "notes": ["The remaining notes are on the crystal's structure and ground state.", "The magnetic orders were compared without spin–orbit coupling, which is strong on Ir, and can change which is lowest.", "r²SCAN can choose the wrong magnetic order, or give one to a crystal that really has none."], "caution": "The crystal's structure or ground state is in some doubt; see the notes after the results.", "structure": {"cell": {"a": 6.463, "b": 6.55, "c": 6.286}, "sites": [["Bi", "2a", 0, 0, 0], ["Ga", "4l", 0, 0.5, 0.2556], ["Ir", "2d", 0, 0, 0.5], ["O", "4g", 0.3195, 0, 0], ["O", "4h", 0.2997, 0, 0.5], ["O", "8n", 0, 0.1985, 0.2683]], "relaxed_in": "r²SCAN", "starting_structure": "a calculated one from the Alexandria database"}, "ground_state": {"method": "r²SCAN", "program": "dft", "energy_above_hull_meV_per_atom": 35, "magnetic_order": "antiferromagnetic"}, "notes_on_the_results": {"notes": ["The anisotropy is not settled, since the spins' response to spin–orbit coupling could not be solved in second variation. Self-consistent runs, which don't need that response, weren't made.", "The remaining notes are on the crystal's structure and ground state.", "Without a U, the gap in r²SCAN of a compound with moments on an open d shell can be several times too narrow."]}, "run_times": {"this_calculation": ["r²SCAN single point with force-theorem magnetic anisotropy, stopped by an error (24 atoms, 75 k-points, spin-polarised): 32 s on 16 vCPUs (AMD EPYC).", "r²SCAN single point (24 atoms, 75 k-points, spin-polarised): 15 s on 16 vCPUs (AMD EPYC).", "pymatgen, Ewald sums of magnetic dipoles: 1 s on 4 vCPUs (AMD EPYC).", "Together these used 13 vCPU-minutes."]}}